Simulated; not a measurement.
{"material": "amorphous B₄₂Si₄₀Al₁₈ oxynitride with 48% N", "family": "silicate glasses and oxynitrides", "design": {"base": "B", "second": "Si", "second_percent": 40, "third": "Al", "third_percent": 18, "fourth": null, "fourth_percent": 0, "nitrogen": 48}, "nominal_atomic_percent": {"Al": 7.59, "B": 17.71, "N": 27.76, "O": 30.07, "Si": 16.87}, "method": "One cell of this glass, which learned potentials quenched from the melt and DFT then relaxed. One cell's values scatter about the glass's. Springs kept the hot anions from pairing. So fast a quench leaves more disorder than a real glass has, and the composition may really crystallise or unmix. VASP then calculated the cells in r²SCAN+rVV10 at one k-point, without spin. A cell counts as relaxed if no force is over 0.15 eV/Å. A learned potential proposes how the ions follow a strain or a field, and directions in which it slides are pinned. That can leave one cell's modulus a fifth too high. The moduli are Voigt's averages, an upper bound. Neighbours are counted within 1.32 times the cation's usual distance to its three nearest anions, and their means are over the cations. The mean bond length averages each kind of bond's median. The formation energy is from the elements' crystals and molecules, whose runs had their own cutoff and k-meshes, with no correction. The electrons' responses are plain r²SCAN's. The spectrum is of independent electrons on a finer mesh, with the empty bands raised by HSE06's shift. Tauc's line is fitted where α is 30,000 to 200,000 per cm, and no gap is given where it ends well below the cells' lowest transitions. The index is at 633 nm, from ε∞ in a finite field, with that spectrum's dispersion.", "check_against_measurements": {"summary": "Against measurements on dense films and bulk glasses of oxides and oxynitrides, this method's mean error, and its root-mean-square error in a change, were: density 1% low and 5% (45 cases); Young's modulus 18% low and 21% (29 cases); index 1% high and 3% (34 cases); dielectric constant κ 3% low and 37% (76 cases); Tauc gap 13% low and 23% (31 cases, and 1 with no value). Over amorphous materials of all sorts, they were 1% high and 2% for 50 bond lengths, and 1% high and 13% for 53 coordination numbers. No formation energy or thermal conductivity was compared.", "properties": {"density": {"bar": "met", "least_change_taken_as_resolved": "12%"}, "Young's modulus": {"bar": "missed, with an error in a change of 21% (23% among films), against a bar of 11% and 64% for predicting no change", "least_change_taken_as_resolved": "26%"}, "refractive index": {"bar": "missed, with an error in a change of 4.1% among films, against a bar of 3.5% and 19% for predicting no change", "least_change_taken_as_resolved": "7%"}, "dielectric constant κ": {"bar": "missed, with an error in a change of 37% (45% among films), against a bar of 15% and 90% for predicting no change", "least_change_taken_as_resolved": "57%"}, "Tauc gap": {"bar": "missed, with an error in a change of 23%, against a bar of 9% and 39% for predicting no change", "least_change_taken_as_resolved": "26%"}, "mean bond length": {"bar": "missed, with an error in a change of 2.7% among films, against a bar of 2% and 22% for predicting no change", "least_change_taken_as_resolved": "4%"}, "mean coordination number": {"bar": "missed, with an error in a change of 13% (15% among films), against a bar of 10% and 69% for predicting no change", "least_change_taken_as_resolved": "17%"}}}, "caution": "Some of these results are doubtful; see the notes after them.", "atoms_in_the_cell": {"Al": 8, "B": 18, "N": 28, "O": 31, "Si": 17}, "density_g_per_cm3": 2.62, "youngs_modulus_gpa": 146.581, "mean_coordination": 3.605, "mean_bond_length_angstrom": 1.622, "formation_energy_ev_per_atom": -1.907, "static_dielectric_constant": 6.294, "refractive_index": 1.768, "tauc_gap_ev": 5.051, "bulk_modulus_gpa": 105.793, "shear_modulus_gpa": 57.751, "electronic_dielectric_constant": 3.059, "hse06_gap_between_levels_at_gamma_ev": 4.509, "failures": [], "structure_from_the_learned_potential": {"cubic_cell_side_angstrom": 10.446, "positions_angstrom": {"Al": [[2.885, 9.229, 9.564], [6.96, 10.045, 9.456], [0.393, 2.802, 7.544], [6.507, 6.168, 0.847], [3.876, 9.605, 2.312], [8.448, 6.125, 3.767], [5.496, 1.123, 0.826], [6.448, 5.906, 6.464]], "B": [[0.273, 5.872, 0.354], [4.825, 5.815, 5.034], [8.286, 2.188, 6.42], [4.562, 4.513, 3.056], [9.52, 1.156, 10.0], [2.592, 6.637, 0.657], [1.424, 10.419, 2.562], [8.282, 7.144, 6.643], [8.886, 4.704, 1.352], [9.625, 3.834, 3.238], [8.86, 7.188, 1.607], [8.386, 2.388, 1.376], [5.091, 7.286, 3.074], [1.677, 0.368, 7.436], [4.523, 7.061, 9.645], [6.298, 3.472, 1.498], [9.628, 4.368, 5.716], [6.925, 7.296, 8.632]], "N": [[0.236, 9.63, 2.079], [1.655, 5.74, 0.041], [8.747, 0.078, 9.513], [5.857, 0.422, 8.135], [4.606, 2.025, 9.867], [0.557, 3.59, 2.881], [9.245, 7.53, 3.013], [1.566, 1.581, 6.75], [7.591, 6.444, 7.723], [3.829, 7.811, 8.67], [5.033, 7.07, 5.952], [6.966, 2.265, 1.129], [6.829, 2.241, 6.109], [4.629, 5.915, 3.622], [3.355, 3.7, 2.98], [1.724, 1.357, 2.273], [9.339, 3.193, 6.51], [8.451, 0.754, 6.817], [4.163, 2.319, 6.989], [4.706, 8.567, 3.635], [8.661, 3.563, 2.171], [5.344, 4.657, 5.734], [8.144, 5.849, 1.718], [6.229, 9.967, 0.647], [6.014, 7.441, 2.028], [9.632, 1.835, 0.818], [0.509, 9.882, 7.349], [9.157, 4.552, 4.367]], "O": [[10.223, 7.106, 0.777], [2.392, 9.76, 3.21], [5.943, 3.866, 8.198], [2.505, 6.397, 6.707], [2.132, 3.639, 5.333], [3.955, 6.621, 0.367], [4.461, 1.045, 2.307], [5.755, 3.906, 2.666], [6.11, 9.837, 5.64], [3.651, 4.452, 9.391], [7.873, 9.716, 2.811], [1.684, 3.082, 0.317], [9.866, 4.803, 0.35], [3.568, 8.985, 6.236], [3.594, 9.661, 0.6], [1.252, 4.033, 8.362], [9.102, 8.191, 6.731], [5.914, 4.383, 0.396], [7.044, 8.577, 8.589], [7.778, 6.624, 5.399], [8.092, 8.065, 0.781], [3.353, 1.524, 4.562], [2.142, 7.57, 1.544], [0.871, 7.83, 5.455], [5.932, 6.711, 9.601], [9.824, 9.754, 4.67], [10.31, 1.587, 8.823], [1.665, 5.774, 4.16], [0.03, 5.375, 6.253], [2.867, 0.185, 8.323], [1.208, 8.943, 9.977]], "Si": [[2.827, 2.266, 5.908], [6.973, 8.909, 1.668], [5.58, 3.262, 6.659], [0.717, 2.493, 1.484], [9.399, 9.195, 3.19], [4.911, 8.785, 5.27], [2.064, 4.248, 9.697], [3.239, 1.892, 2.982], [0.84, 8.461, 1.005], [4.383, 1.22, 8.343], [6.699, 0.555, 6.655], [9.548, 0.24, 8.013], [1.252, 6.285, 5.661], [1.892, 4.214, 3.803], [5.035, 3.634, 9.536], [10.348, 8.976, 5.998], [3.642, 7.522, 7.008]]}}, "structure_relaxed_by_dft": {"cubic_cell_side_angstrom": 10.403, "positions_angstrom": {"Al": [[2.818, 9.212, 9.501], [6.897, 10.021, 9.39], [0.365, 2.81, 7.492], [6.407, 6.052, 0.814], [3.832, 9.539, 2.293], [8.34, 6.127, 3.743], [5.473, 1.133, 0.874], [6.392, 5.878, 6.503]], "B": [[0.274, 5.796, 0.374], [4.799, 5.811, 5.024], [8.217, 2.201, 6.377], [4.674, 4.438, 3.108], [9.51, 1.146, 9.946], [2.582, 6.594, 0.651], [1.409, 10.372, 2.575], [8.246, 7.108, 6.603], [8.793, 4.691, 1.301], [9.563, 3.835, 3.223], [8.812, 7.158, 1.593], [8.419, 2.225, 1.389], [5.088, 7.237, 3.038], [1.645, 0.383, 7.397], [4.504, 7.086, 9.588], [6.92, 3.205, 2.266], [9.551, 4.374, 5.676], [6.924, 7.317, 8.592]], "N": [[0.229, 9.597, 2.051], [1.65, 5.672, 0.061], [8.688, 0.102, 9.481], [5.805, 0.445, 8.084], [4.648, 2.049, 9.869], [0.521, 3.623, 2.792], [9.179, 7.51, 3.007], [1.516, 1.584, 6.697], [7.591, 6.427, 7.711], [3.78, 7.818, 8.614], [5.008, 7.075, 5.927], [6.993, 2.06, 1.435], [6.766, 2.252, 6.051], [4.656, 5.875, 3.606], [3.423, 3.664, 2.955], [1.719, 1.365, 2.316], [9.258, 3.219, 6.485], [8.383, 0.765, 6.784], [4.107, 2.34, 7.0], [4.679, 8.513, 3.593], [8.487, 3.515, 2.165], [5.261, 4.661, 5.756], [8.089, 5.817, 1.707], [6.128, 9.896, 0.598], [5.997, 7.387, 1.981], [9.665, 1.817, 0.809], [0.491, 9.838, 7.303], [9.058, 4.526, 4.324]], "O": [[10.175, 7.026, 0.789], [2.367, 9.707, 3.228], [5.958, 3.843, 8.168], [2.481, 6.39, 6.626], [2.093, 3.615, 5.257], [3.933, 6.605, 0.339], [4.443, 0.986, 2.333], [5.946, 3.877, 2.926], [6.052, 9.832, 5.58], [3.644, 4.424, 9.259], [7.808, 9.698, 2.764], [1.742, 3.024, 0.261], [9.821, 4.707, 0.381], [3.515, 8.983, 6.175], [3.48, 9.641, 0.601], [1.201, 4.051, 8.307], [9.049, 8.174, 6.631], [5.87, 4.457, 0.34], [7.054, 8.599, 8.465], [7.698, 6.57, 5.379], [8.102, 8.07, 0.755], [3.382, 1.501, 4.586], [2.124, 7.528, 1.542], [0.863, 7.832, 5.356], [5.913, 6.792, 9.543], [9.772, 9.776, 4.615], [10.271, 1.585, 8.763], [1.671, 5.76, 4.078], [0.006, 5.395, 6.163], [2.826, 0.229, 8.31], [1.149, 8.862, 9.894]], "Si": [[2.801, 2.269, 5.896], [6.921, 8.859, 1.612], [5.526, 3.266, 6.657], [0.781, 2.484, 1.445], [9.331, 9.179, 3.149], [4.868, 8.768, 5.219], [2.083, 4.229, 9.61], [3.254, 1.865, 3.007], [0.822, 8.405, 0.989], [4.355, 1.261, 8.355], [6.637, 0.575, 6.608], [9.479, 0.228, 7.968], [1.24, 6.289, 5.568], [1.918, 4.202, 3.726], [5.072, 3.682, 9.566], [10.298, 8.968, 5.927], [3.605, 7.522, 6.96]]}}, "notes_on_the_results": {"known_limit": "Over the 6 cells of amorphous B₄₂Si₄₀Al₁₈ oxynitride with 48% N, 8 of the 108 B atoms have only two neighbours. The learned potential's fast quench often leaves such atoms, so boron's coordination here, and the properties that depend on it, needn't be a real glass's."}, "run_times": ["melt and quench on the learned potential PET-MAD-S 1.6 (with VASP's single points, to correct its pressure), 6 runs (97 to 102 atoms): 2,854 to 6,945 s each on 4 vCPUs (AMD EPYC, Intel Xeon).", "r²SCAN+rVV10 relaxation in VASP, 6 runs (97 to 102 atoms): 249 to 606 s each on 16 vCPUs (AMD EPYC, Intel Xeon).", "r²SCAN response to a field in VASP, 4 runs (102 atoms): 947 to 1,938 s each on 16 vCPUs (AMD EPYC).", "r²SCAN+rVV10 force constants in VASP, 4 runs (102 atoms): 451 to 814 s each on 16 vCPUs (AMD EPYC, Intel Xeon).", "r²SCAN+rVV10 elastic constants in VASP, 6 runs (97 to 102 atoms): 557 to 904 s each on 16 vCPUs (AMD EPYC, Intel Xeon).", "HSE06 levels in VASP, 4 runs (102 atoms): 117 to 163 s each on 16 vCPUs (AMD EPYC).", "r²SCAN optical spectrum in VASP, 4 runs (102 atoms): 328 to 720 s each on 16 vCPUs (AMD EPYC, Intel Xeon)."]}